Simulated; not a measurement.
{"material": "amorphous SiO₂/largely crystalline HfO₂ with an oxide layer of 75% Li and 25% Ta", "family": "dipole layers between amorphous silica and largely crystalline hafnia", "design": {"dopant": "Ta", "codopant": "Li", "share": 75}, "added_cations_1e14_per_cm2": {"Li": 5.44, "Ta": 1.81}, "method": "Learned potentials made this structure. NEP89 quenched the two films, and PET-MAD relaxed them, and then, with every mass set to 25 u, melted the middle of the stack at 5000 K, held it at 3200 K for 4.5 ps, cooled it to 1400 K in 9 ps and then to 100 K, and relaxed it. r²SCAN at 500 eV (PAW, Γ point, dipole correction) then relaxed it for up to 12 steps, towards 0.12 eV/Å. Atoms tagged 0 stayed where the potentials put them, and those tagged 2 moved as one body. The undoped stacks' and crystalline oxides' values were calculated beforehand in the DFT code, with the same PAW files. A threshold shift is the vacuum step of a blank, which is the same stack with a layer of HfO₂, less this stack's.", "check_against_measurements": "This method missed its check: for six elements, differences between mean shifts were 0.32 V off, where 0.25 was allowed and predicting no change gives 0.44. That supports a large change's direction, and not its size. The other quantities are unchecked. No measured shift was compared for Li.", "limits": "There is no silicon channel, gate metal or fixed charge, and the layer was put at the interface by hand. The potentials have no explicit long-range electrostatics. PET-MAD's energies favour large dipoles more than r²SCAN's do, so it probably exaggerates differences between layers. The slab's free faces can set its gap. The melt's height is fixed by an assumed volume for each oxide, which the added thickness mostly repeats.", "note": "This is one small glass. Its step scatters from glass to glass by 0.6 to 1.2 V, depending on the layer, so only the mean of many is a prediction. A state's shares are as the DFT code divides it among the atoms, and another division would give other shares.", "zero_of_the_shifts": "The blank only adds HfO₂ to HfO₂, which should shift nothing, yet its vacuum step lies 0.26 ± 0.05 V from that of the stack with no layer, for an unknown cause. So the zero of these shifts is unsure by about that much, and those from the blank were mostly more negative than the measured ones.", "threshold_shift_of_all_cells_V": {"mean": -0.899, "standard_error": 0.077, "cells": 127, "mean_from_the_stack_with_no_layer": -0.644}, "r2SCAN": {"vacuum_step_hafnia_less_silica_eV": -1.282, "slab_gap_eV": 3.532, "highest_filled_state_shares": {"Si": 0.02, "O": 0.94, "Hf": 0.03, "Ta": 0.0, "Li": 0.0}, "lowest_empty_state_shares": {"Si": 0.02, "O": 0.38, "Hf": 0.12, "Ta": 0.46, "Li": 0.02}, "threshold_shift_V": -0.245, "largest_force_left_eV_per_angstrom": 0.082, "dopants": {"Li": {"effective_coordination_number": 2.89, "oxygen_bond_angstrom": 1.948, "share_of_its_oxygens_on_Si": 0.56, "share_of_its_oxygens_on_Hf": 0.5}, "Ta": {"effective_coordination_number": 5.24, "oxygen_bond_angstrom": 1.96, "share_of_its_oxygens_on_Si": 0.58, "share_of_its_oxygens_on_Hf": 0.42}}, "Si_O_Si_bridges": 40, "oxygens_on_one_Si": 16, "O_O_bonds": 0}, "structure_from_the_learned_potentials": {"cell_angstrom": [10.5, 10.5, 28.0], "elements": "Si Si O O Si O Si O Si Si O O O O O O Si O O Si O O Si O O O O O Si O O O O Si O O Si Si O O Si O Si Si O O Si Si O O O O O O Si O O O O O O O Si O O Si O Si Si O O Si O O O Hf Hf O Hf Hf O Hf Hf O O O O O O Hf O O O O O O O O O Hf Hf O O O Hf Hf O O O Hf O O O O Hf O Hf O O Hf Hf O Hf Hf Hf Hf O O O O O Hf O Hf O O O O O Hf O O O Hf Ta Li O Li O O O O Li O O Ta Li Li Li O", "tags": "1010111100011110001000011011000000011001111000111010100111000110000100011122122211121221221112212221211211121222212111221211212111222211212111221111111111111111", "positions_angstrom": [[1.243, 2.33, 12.132], [3.743, 7.962, 6.131], [0.367, 3.505, 12.762], [6.683, 7.696, 8.026], [10.106, 7.188, 12.091], [1.291, 7.761, 9.516], [6.154, 9.211, 13.704], [2.698, 5.592, 9.173], [7.82, 4.75, 7.184], [2.595, 2.684, 7.46], [5.491, 1.182, 6.297], [8.282, 6.445, 15.817], [6.02, 9.677, 10.174], [2.607, 7.698, 15.279], [6.414, 0.318, 13.624], [7.615, 5.301, 8.702], [2.109, 6.927, 8.44], [10.08, 1.79, 8.296], [6.352, 6.908, 10.432], [6.416, 6.373, 8.91], [4.412, 10.348, 8.259], [3.906, 3.559, 7.779], [4.159, 0.345, 6.723], [7.68, 5.683, 13.403], [9.541, 5.729, 11.679], [9.396, 4.462, 7.02], [5.214, 3.116, 12.669], [3.922, 8.016, 10.546], [6.806, 7.455, 6.414], [1.114, 6.364, 7.308], [6.284, 1.548, 8.794], [2.072, 2.208, 8.896], [2.573, 7.153, 5.278], [4.028, 4.717, 8.9], [5.128, 5.672, 8.247], [0.456, 1.741, 10.849], [10.439, 8.676, 9.403], [6.64, 1.864, 7.228], [7.368, 5.939, 6.158], [4.619, 1.357, 10.689], [4.64, 3.129, 17.724], [2.722, 2.853, 11.746], [8.124, 6.984, 14.272], [9.496, 8.738, 6.486], [3.752, 9.564, 5.831], [1.523, 3.654, 6.787], [2.104, 1.111, 14.639], [0.723, 1.321, 9.336], [4.544, 4.034, 10.281], [0.493, 5.216, 5.091], [3.178, 4.874, 13.955], [6.892, 3.44, 6.951], [1.391, 1.115, 13.192], [9.544, 8.254, 8.047], [1.056, 6.641, 5.716], [7.478, 3.809, 17.27], [0.571, 10.182, 9.298], [3.728, 1.347, 14.379], [3.296, 7.754, 7.695], [2.926, 1.389, 6.57], [8.011, 1.134, 6.831], [5.018, 2.648, 16.131], [4.278, 2.822, 11.345], [10.473, 7.84, 5.534], [5.292, 7.533, 5.798], [9.605, 1.288, 6.802], [10.063, 10.273, 6.421], [5.302, 0.458, 9.497], [0.107, 3.94, 6.083], [7.954, 8.522, 5.944], [10.096, 2.412, 5.694], [5.419, 8.284, 10.831], [0.351, 2.419, 19.258], [7.019, 0.813, 16.172], [1.718, 4.11, 21.092], [8.438, 0.609, 22.474], [1.236, 1.895, 17.466], [4.436, 7.615, 20.899], [3.191, 0.611, 22.484], [5.852, 2.361, 21.374], [10.314, 5.462, 14.494], [1.813, 8.769, 16.763], [9.122, 3.838, 18.912], [9.688, 4.113, 20.888], [4.716, 4.7, 17.634], [9.687, 0.612, 20.892], [4.487, 2.365, 22.85], [0.231, 9.33, 19.275], [4.437, 0.615, 20.896], [0.604, 5.861, 21.374], [8.577, 5.845, 18.236], [0.092, 7.69, 17.002], [2.921, 7.707, 18.088], [9.686, 7.612, 20.889], [1.717, 7.613, 21.094], [9.308, 7.731, 13.413], [9.735, 2.364, 22.848], [7.295, 9.362, 22.898], [7.294, 5.857, 22.903], [4.013, 0.584, 18.81], [5.852, 9.361, 21.376], [3.139, 2.502, 18.043], [5.729, 5.385, 15.29], [2.044, 2.362, 22.909], [4.758, 7.617, 18.779], [8.38, 2.262, 16.392], [10.095, 3.616, 17.142], [2.045, 9.362, 22.908], [8.241, 9.11, 18.497], [3.189, 7.612, 22.486], [6.966, 0.611, 21.082], [4.437, 4.119, 20.898], [1.717, 0.612, 21.096], [9.92, 0.888, 17.056], [0.604, 2.361, 21.377], [5.382, 2.172, 18.858], [4.751, 3.95, 14.488], [4.924, 9.298, 14.793], [9.736, 9.358, 22.848], [8.441, 7.608, 22.475], [6.589, 5.668, 17.171], [7.294, 2.359, 22.897], [9.255, 0.26, 18.869], [9.65, 7.586, 18.824], [0.603, 9.361, 21.377], [1.774, 6.138, 14.38], [6.967, 4.111, 21.084], [0.406, 5.917, 19.217], [5.811, 8.401, 12.393], [8.277, 2.038, 18.798], [6.964, 7.609, 21.09], [3.189, 4.111, 22.485], [9.736, 5.859, 22.845], [8.44, 4.109, 22.473], [2.16, 0.132, 18.067], [1.636, 2.352, 15.574], [4.486, 5.862, 22.86], [4.569, 0.022, 16.979], [2.044, 5.862, 22.905], [10.111, 5.582, 16.471], [5.78, 7.57, 17.078], [5.968, 6.09, 19.251], [4.488, 9.364, 22.854], [5.85, 5.859, 21.381], [5.255, 0.64, 15.374], [6.821, 9.204, 17.233], [5.322, 9.475, 19.251], [2.357, 7.694, 11.237], [1.174, 7.078, 12.56], [9.787, 8.279, 10.843], [1.751, 10.265, 15.435], [1.557, 5.521, 16.347], [6.905, 1.955, 12.531], [8.05, 3.351, 11.931], [7.169, 8.277, 14.532], [9.102, 4.224, 13.078], [7.576, 5.621, 11.392], [4.615, 7.53, 15.517], [2.075, 5.906, 18.128], [8.598, 3.102, 14.638]]}, "structure_after_r2SCAN": {"cell_angstrom": [10.5, 10.5, 28.0], "elements": "Si Si O O Si O Si O Si Si O O O O O O Si O O Si O O Si O O O O O Si O O O O Si O O Si Si O O Si O Si Si O O Si Si O O O O O O Si O O O O O O O Si O O Si O Si Si O O Si O O O Hf Hf O Hf Hf O Hf Hf O O O O O O Hf O O O O O O O O O Hf Hf O O O Hf Hf O O O Hf O O O O Hf O Hf O O Hf Hf O Hf Hf Hf Hf O O O O O Hf O Hf O O O O O Hf O O O Hf Ta Li O Li O O O O Li O O Ta Li Li Li O", "tags": "1010111100011110001000011011000000011001111000111010100111000110000100011122122211121221221112212221211211121222212111221211212111222211212111221111111111111111", "positions_angstrom": [[1.131, 2.436, 12.098], [3.743, 7.962, 6.131], [0.241, 3.641, 12.658], [6.683, 7.696, 8.026], [9.981, 7.34, 12.089], [1.254, 7.745, 9.511], [5.946, 9.347, 13.663], [2.693, 5.585, 9.161], [7.82, 4.75, 7.184], [2.595, 2.684, 7.46], [5.491, 1.182, 6.297], [8.086, 6.612, 15.772], [5.97, 9.694, 10.183], [2.362, 7.893, 15.286], [6.2, 0.454, 13.575], [7.615, 5.301, 8.702], [2.109, 6.927, 8.44], [10.08, 1.79, 8.296], [6.302, 6.941, 10.424], [6.416, 6.373, 8.91], [4.412, 10.348, 8.259], [3.906, 3.559, 7.779], [4.159, 0.345, 6.723], [7.531, 5.833, 13.367], [9.415, 5.886, 11.672], [9.396, 4.462, 7.02], [5.101, 3.168, 12.685], [3.85, 8.003, 10.486], [6.806, 7.455, 6.414], [1.114, 6.364, 7.308], [6.284, 1.548, 8.794], [2.072, 2.208, 8.896], [2.573, 7.153, 5.278], [4.028, 4.717, 8.9], [5.128, 5.672, 8.247], [0.398, 1.78, 10.819], [10.439, 8.706, 9.386], [6.64, 1.864, 7.228], [7.368, 5.939, 6.158], [4.559, 1.389, 10.675], [4.398, 3.304, 17.7], [2.635, 2.904, 11.725], [7.938, 7.147, 14.227], [9.496, 8.738, 6.486], [3.752, 9.564, 5.831], [1.523, 3.654, 6.787], [1.902, 1.317, 14.659], [0.724, 1.331, 9.329], [4.522, 4.046, 10.287], [0.493, 5.216, 5.091], [3.004, 5.042, 13.929], [6.892, 3.44, 6.951], [1.207, 1.259, 13.206], [9.544, 8.254, 8.047], [1.056, 6.641, 5.716], [7.262, 3.975, 17.202], [0.617, 10.192, 9.273], [3.521, 1.569, 14.388], [3.296, 7.754, 7.695], [2.926, 1.389, 6.57], [8.011, 1.134, 6.831], [4.804, 2.79, 16.135], [4.199, 2.849, 11.344], [10.473, 7.84, 5.534], [5.292, 7.533, 5.798], [9.605, 1.288, 6.802], [10.063, 10.273, 6.421], [5.276, 0.485, 9.502], [0.107, 3.94, 6.083], [7.954, 8.522, 5.944], [10.096, 2.412, 5.694], [5.336, 8.302, 10.806], [0.081, 2.579, 19.23], [6.816, 1.006, 16.096], [1.4, 4.28, 21.067], [8.12, 0.779, 22.449], [1.002, 2.058, 17.45], [4.118, 7.785, 20.874], [2.873, 0.782, 22.459], [5.534, 2.531, 21.348], [10.143, 5.608, 14.465], [1.566, 8.945, 16.783], [8.867, 4.015, 18.873], [9.371, 4.284, 20.863], [4.472, 4.874, 17.582], [9.37, 0.782, 20.867], [4.169, 2.535, 22.825], [-0.057, 9.503, 19.247], [4.119, 0.785, 20.871], [0.287, 6.032, 21.349], [8.315, 6.015, 18.196], [-0.15, 7.856, 16.993], [2.67, 7.877, 18.079], [9.368, 7.783, 20.864], [1.399, 7.784, 21.069], [9.134, 7.898, 13.378], [9.417, 2.534, 22.823], [6.977, 9.532, 22.873], [6.977, 6.027, 22.878], [3.803, 0.743, 18.767], [5.534, 9.532, 21.351], [2.895, 2.681, 17.993], [5.549, 5.466, 15.236], [1.726, 2.532, 22.884], [4.519, 7.78, 18.74], [8.193, 2.436, 16.343], [9.87, 3.785, 17.117], [1.728, 9.532, 22.883], [7.975, 9.282, 18.428], [2.872, 7.782, 22.461], [6.649, 0.781, 21.057], [4.119, 4.289, 20.873], [1.399, 0.782, 21.071], [9.69, 1.044, 17.035], [0.286, 2.531, 21.352], [5.122, 2.362, 18.86], [4.542, 4.053, 14.452], [4.701, 9.448, 14.73], [9.418, 9.528, 22.823], [8.123, 7.778, 22.45], [6.351, 5.817, 17.121], [6.976, 2.529, 22.872], [8.978, 0.433, 18.834], [9.366, 7.757, 18.793], [0.285, 9.531, 21.352], [1.599, 6.292, 14.395], [6.649, 4.282, 21.058], [0.122, 6.08, 19.2], [5.631, 8.463, 12.388], [8.024, 2.216, 18.738], [6.646, 7.78, 21.065], [2.872, 4.281, 22.46], [9.418, 6.029, 22.82], [8.122, 4.279, 22.448], [1.939, 0.3, 18.092], [1.388, 2.563, 15.56], [4.169, 6.032, 22.835], [4.373, 0.145, 16.937], [1.726, 6.032, 22.88], [9.895, 5.748, 16.44], [5.517, 7.713, 17.024], [5.703, 6.251, 19.222], [4.171, 9.534, 22.829], [5.532, 6.029, 21.356], [5.053, 0.795, 15.339], [6.617, 9.314, 17.094], [5.064, 9.632, 19.238], [2.285, 7.734, 11.244], [1.038, 7.238, 12.582], [9.739, 8.404, 10.82], [1.565, 10.492, 15.495], [1.34, 5.697, 16.352], [6.831, 2.115, 12.565], [7.903, 3.55, 11.874], [6.985, 8.444, 14.503], [8.985, 4.371, 13.034], [7.426, 5.699, 11.426], [4.357, 7.714, 15.471], [1.813, 6.082, 18.15], [8.45, 3.24, 14.575]]}, "run_times": ["melt and quench of 2 cells with the learned potential PET-MAD, 64 runs (160 atoms): 2,686 to 5,239 s each on 4 vCPUs (AMD EPYC, Intel Xeon).", "r²SCAN relaxation, 127 runs (160 atoms): 99 to 911 s each on 16 vCPUs (AMD EPYC, Intel Xeon).", "HSE06 single point, 3 runs (160 atoms): 622 to 738 s each on 16 vCPUs (Intel Xeon)."]}